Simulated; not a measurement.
{"formula": "Ca6Bi3P", "space_group": "C2/m", "property": "refractive index and optical absorption", "method": {"name": "r²SCAN+rVV10 by independent particles, moved to HSE06's gap, without excitons, local fields, phonons or spin–orbit coupling", "program": "dft", "known_error": "In our tests on 54 crystals with direct gaps over 1.2 eV, it missed the refractive index measured below the gap by 3% on average, while Abbe numbers were about a quarter too high, and absorption near the edge was often only half the measured."}, "notes": ["If p, d or f levels of Bi form a band edge, spin–orbit coupling mixes them, which can shrink the spread between polarisations.", "The onsets share the error of HSE06's gap. In our tests on 56 compounds of Tl, Pb or Bi, HSE06 without spin–orbit coupling missed the measured gap by 0.5 eV on average, and was usually too wide.", "The remaining notes are on the crystal's structure and ground state.", "Without spin–orbit coupling, the gap in r²SCAN+rVV10 of a compound of Pb, Bi or Po can be far wider than the real one, as it is in PbTe and Bi₂Te₃.", "With spin–orbit coupling a gap in r²SCAN+rVV10 is usually too narrow, so it needn't be nearer the real one than the gap without."], "caution": "Some of these results are doubtful; see the notes after them.", "values": {"refractive_index_at_long_wavelengths": 3.07, "electronic_permittivity": 9.41, "refractive_index_at_589_nm": 3.8, "refractive_index_at_589_nm_by_polarisation": {"at 19° from a": 3.59, "along b": 3.74, "at 14° from c": 4.06}, "birefringence_at_long_wavelengths": 0.087, "birefringence_at_589_nm": 0.476, "abbe_number": null, "onset_of_direct_absorption_at_1_per_μm_eV": 1.31, "onset_above_band_gap_eV": 0.09, "onset_of_direct_absorption_at_10_per_μm_eV": 1.87, "direct_absorption_at_589_nm_per_μm": 15, "efficiency_of_an_ideal_solar_cell_0.5_μm_thick_by_direct_absorption_percent": 30.3}, "structure": {"cell": {"a": 13.547, "b": 7.699, "c": 7.938, "beta": 123.04}, "sites": [["Ca", "4i", 0.2648, 0, 0.1439], ["Ca", "8j", 0.0772, 0.2543, 0.3416], ["Bi", "2a", 0, 0, 0], ["Bi", "4i", 0.2449, 0, 0.7258], ["P", "2d", 0, 0.5, 0.5]], "relaxed_in": "r²SCAN+rVV10", "starting_structure": "a calculated one from the Alexandria database"}, "ground_state": {"method": "r²SCAN+rVV10", "program": "dft", "energy_above_hull_meV_per_atom": 111, "magnetic_order": "none"}, "notes_on_the_results": {"notes": ["Every transition is moved up by 0.01 eV, which makes the least direct gap 1.23 eV, as in HSE06. That is also its band gap.", "The transition across r²SCAN+rVV10's least direct gap, at Γ, is allowed: its Kane energy 2|p|²/m is 4.63 eV, as a mean over polarisations. That is summed over the 2 transitions within about 0.03 eV of the lowest. Another strong transition lies only 0.15 eV higher, and isn't counted.", "Some polarisation reaches 1 per μm at 1.25 eV, and at 1.43 eV all of them do, a spread of 0.18 eV. The first polarisation lies along b and the last at 49° from a, 90° apart.", "Up to 8 eV, the mean ε₂, smoothed by 0.1 eV, has a peak of 17 at 2.9 eV.", "Light of 589 nm lies above the direct gap, so the index there is the real part of a complex one, which we haven't tested and which can change fast with the wavelength. The mean index rises by 0.4405 from 656 to 486 nm, for an Abbe number of 6.4, which doesn't count, since the crystal absorbs at or near those wavelengths.", "Sunlight (AM1.5G) offers 38.7 mA/cm² above the band gap of 1.23 eV, of which a film 500 nm thick on a mirror, with no reflection at its front, absorbs 35.4. With only the radiative loss of a perfect absorber with that gap, a film's efficiency would be 30.3%.", "Spin–orbit coupling, which is left out, narrows the least direct gap by 0.41 eV, and may move the onsets by as much. A solar cell's efficiency could be far from this one."]}, "run_times": {"this_property": ["HSE06 single point with band energies (10 atoms, 48 k-points, bands at 6 k-points): 25 s on 16 vCPUs (AMD EPYC).", "r²SCAN+rVV10 single point with independent-particle optics (10 atoms, 48 k-points, 145 bands, k·p interpolation between the k-points): 63 s on 4 vCPUs (AMD EPYC).", "r²SCAN+rVV10 single point with independent-particle optics (10 atoms, 48 k-points, 1 k-point for the optics, 48 empty bands): 35 s on 4 vCPUs (AMD EPYC).", "Together these used 13 vCPU-minutes."]}}